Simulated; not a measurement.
{"formula": "MgTiIrAl", "space_group": "F-43m", "property": "spin–orbit splittings at the band edges", "method": {"name": "r²SCAN with spin–orbit coupling", "program": "dft", "known_error": "In our tests on 11 semiconductors with no atom heavier than tellurium, r²SCAN's split-off energies were typically 5% under the measured ones (in Carrier and Wei, arXiv:cond-mat/0403409), while its gaps are usually too narrow, and its spin splittings have had only one test against measurement (Sakano et al., arXiv:1205.3005)."}, "notes": ["The bands, and so the gap, were made self-consistent with spin–orbit coupling, with no atom moved.", "The remaining notes are on the crystal's structure and ground state.", "In an intermetallic compound, boride, carbide or silicide of a transition metal, the gap in r²SCAN can be too wide as well as too narrow."], "values": {"r²SCAN_gap_without_the_coupling_eV": 1.11, "r²SCAN_gap_with_the_coupling_eV": 1.04, "valence_top_at": "L", "conduction_bottom_at": "X", "valence_spin_splitting_meV": 0, "valence_spin_splitting_coefficient_α_eV_Å": 0.07, "conduction_spin_splitting_meV": 0, "conduction_spin_splitting_coefficient_α_eV_Å": "under 0.05"}, "structure": {"cell": {"a": 6.215}, "sites": [["Mg", "4a", 0, 0, 0], ["Ti", "4c", 0.25, 0.25, 0.25], ["Ir", "4b", 0.5, 0.5, 0.5], ["Al", "4d", 0.75, 0.75, 0.75]], "relaxed_in": "r²SCAN", "starting_structure": "a calculated one from the Open Quantum Materials Database"}, "ground_state": {"method": "r²SCAN", "program": "dft", "energy_above_hull_meV_per_atom": 7, "magnetic_order": "none"}, "notes_on_the_results": {"notes": ["Without the coupling, neither edge is a threefold level that lies clear of the other bands, so no split-off energy is given.", "Spins at the valence edge: the band's two branches lie within 1 meV of each other. Near L they part by 2αk, with a linear coefficient α of 0.07 eV Å along [1 1 1] and next to nothing across it. The two branches carry next to no spin.", "Spins at the conduction edge: the band's two branches lie within 1 meV of each other. Near X they have no splitting that is linear in k, or one with a coefficient under 0.05 eV Å. The fit gives about 0.025, which is too small to be resolved here."]}, "run_times": {"this_property": ["r²SCAN+SOC single point with band energies (4 atoms, 6×6×6 k-mesh, with a search for the band edges over many further k-points): 16 s on 4 vCPUs (AMD EPYC)."]}}